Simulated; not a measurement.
{"title": "A matched pair for the selective deposition of Co: CoCp₂, with Hacac as the inhibitor, on Ru(0001) and on SiOCH", "precursor": "CoCp₂ [bis(cyclopentadienyl)cobalt]", "inhibitor": "Hacac [acetylacetone (enol)]", "co-reactant": "H₂ [hydrogen]", "series": ["Selective deposition: each precursor, after Hacac [acetylacetone (enol)], on two surfaces. The first is bare Ru(0001), and the second is methylated amorphous SiO₂ (a model of SiOCH), with 2.8 Si–CH₃ and 1.4 OH per nm²", "Selective deposition: CoCp₂ [bis(cyclopentadienyl)cobalt], after each inhibitor, on two surfaces. The first is bare Ru(0001), and the second is methylated amorphous SiO₂ (a model of SiOCH), with 2.8 Si–CH₃ and 1.4 OH per nm²"], "method": "Plane-wave PAW DFT, on periodic slabs. Learned potentials quenched any glass and proposed the poses and paths, and r²SCAN+rVV10 refined the lowest, so it gives the structures, bond lengths and charges. The other functionals' energies are single points on those structures, with hybrids only where the slab has a gap. A lower pose or path may exist, and only a few sorts of first reaction were searched. On a layer those were up to three sorts at what is left of the surface, and one attack on the inhibitor.", "known_errors": "Such calculations failed our test of whether they predict a measured selectivity. A kinetic rule, which we fixed beforehand, turned their energies into a call of growth on one surface, on the other, or with no selectivity. It was right for 22 of 50 published cases (44%), where always saying “no selectivity” is right for 25. Of the 25 selective cases it got 6 and had 3 backwards, and it called 9 of the other 25 selective. Where all the functionals agreed it was right for 19 of 38. On 24 further cases it got 11, as does that same guess. This tests the slabs, the energies and that rule together, and says nothing of any one energy's accuracy. The simpler comparisons of rates that are given here weren't tested themselves, and neither they nor the methods' agreement should be read as a forecast of whether or where a film grows. Each surface is one small, ideal patch, which is taken to stay as it is. A rate is that of the most reactive site that was found, however scarce, so a face with few such sites can seem as reactive as one with many. Steps, grain boundaries, dirt, later reactions, the precursor's decomposition in the gas and the growth of nuclei are left out, so a ratio of first steps' rates isn't a film's selectivity. This method's transition states missed our check against measurements: r²SCAN+rVV10 put 18 of 19, mostly of small molecules on silicon and metals, lower against the gas than experiments do, and was off by 0.38 eV on average (76% of their mean size, or 3.7 decades in a rate at 250 °C), and rev-vdW-DF2 by 0.30 eV (59%). A second check judged r²SCAN+rVV10's mean errors by pass marks that we fixed beforehand. Its measurements are mostly of small molecules, and its desorptions mostly of weakly bound ones, near 200 K. The 55 free-energy barriers to desorption from metals were 22% off, mostly too high, which passes, but is no better than guessing one value for all (rev-vdW-DF2 was 30% off, mostly too low, and misses). Without Au and Ag r²SCAN+rVV10's error is 32%, which would miss. The 31 on bare oxides and graphite were 18% off, which passes (rev-vdW-DF2 was 29% off, and misses). The 20 prefactors of desorption were 1.5 decades off, mostly too high, which only just passes, but is no better than guessing one value for all. The 16 free-energy barriers to a first reaction on metals were 26% off, mostly too low, which misses (rev-vdW-DF2 was 26% off, mostly too low, and misses). The 14 free-energy barriers to a layer's decomposition on metals were 51% off, mostly too high, which misses, and is no better than guessing one value for all (rev-vdW-DF2 was 50% off, and misses). The worst was four times too high, in a perfect layer that left its fragments no free site, and 3 more layers gave no value. The 10 chances that a precursor reacts at a collision were 4.2 decades off, too high in 8, which misses, and is no better than guessing one value for all (rev-vdW-DF2 was 4.0 decades off, too high in 8, and misses). About half of those references are our estimates from the dose that saturates a face, whereas the calculation is for its best site. The 12 chances that H₂ or CH₄ reacts at a collision with a metal were 1.6 decades off, too high in 12, which passes (rev-vdW-DF2 was 1.0 decades off, too high in 10, and passes). The 43 full layers' densities were 27% off, which misses. On metals the outcome was right for 42 of 43 molecules that react on heating, and 18 of 27 that leave whole, which misses. Another 5 of its slowest cases hadn't ended. No rate was checked for a precursor of Mo, Ru or Hf, on a native oxide, or for any precursor on a layer. The SiOCH slab may not be in its lowest form. ", "definitions": "Energies are electronic ones, in eV, with no zero-point term. A binding energy, a top and a reaction energy count from the surface and the molecule apart, and are negative where they lie lower. A reaction's top is its highest saddle, or what stands in for one, and its products may lie higher still. Its barrier is that top above the whole molecule's bound state, as it's given. No barrier was searched between that state and the gas or a path's start, so the desorption barrier is taken as the binding's size. A reaction's values are those of the site where its path was followed, and its product may lie lower at another. A table of the fastest reaction's rates takes each method's own fastest at each temperature. But on a layer each reaction's way in from the gas was followed too, and gives the top where it's the harder step. A layer's loss counts from the intact layer, with any co-reactant apart. It's that of one of the better-held molecules, so a weaker one may go sooner, and the last ones later. A method that has no value for it is given r²SCAN+rVV10's in the fates. Those and the uptakes are a freshly dosed layer's, before any co-reactant. A star marks what is bound to the surface, and ·H a molecule or ligand that has taken up a hydrogen.", "rates": {"about": "Rates are by transition-state theory, from each named method's energies on r²SCAN+rVV10's structures, with a value for each temperature. The spread is the range of the methods' logarithms. rev-vdW-DF2 and optB88-vdW are close kin, so their agreement shows little. Gases are ideal, with their translation, rigid rotation, symmetry number and spin. Calculated vibrations are r²SCAN+rVV10's harmonic ones, of the whole molecule and of the surface's light atoms that it engages. A small imaginary one counts as real, and any under 50 cm⁻¹ is raised to that. Estimated vibrations come from a rule of ours, which turns a gas's rigid motions into soft vibrations and is fitted to calculated ones, so their prefactors are only typical ones. On 919 calculated states, most of them outside that fit, it misses the free energy's thermal part by 12% on average (about 13-fold in a rate at 280 °C), and by far more with bulky ligands, so it's shifted to match a like calculated state where there is one. For a bulky precursor that is bonded or reacting on an insulator's layer, that shift instead comes from fits of ours to how tightly its structure is held, made on about 4,000 calculated states. With each face left out in turn, they miss those states' thermal part by 5% on average (about threefold in a rate at 250 °C). They're less sure in the most crowded states, and at a top that is no saddle. On a conductor's layer the same fits are used, and are less sure, since they were made on insulators. They're corrected there by half of their mean miss on the clean face, for that precursor or else for others. Every site is taken to cover 0.2 nm², to match the calculated one, to ignore its neighbours and to trap each molecule that strikes it while it's empty. Desorption follows from that by detailed balance. “At once” marks a constant over kT/h, about 10¹³ s⁻¹, where this theory fails and no spread is given. A reaction's rate is how fast an unreacted site is converted for good, if that were its only reaction. A product can fall back until its by-product leaves, or until a further step uses it up, which is assumed to take a second. Only the time that a site spends unreacted is counted, so a rate can exceed that step's. A layer's group that leaves as a molecule counts as lost only once it's in the gas. An H atom that splits off an arriving molecule on a metal is assumed not to return. The rate includes the wait for a molecule, so it can't exceed the collisions, and methods that all reach that limit may still differ on the barrier. Tunnelling, other conformers and a weakly bound molecule's free gliding are left out, so the spread isn't the whole error. These are single steps on an ideal face, and not rates of growth.", "celsius": [150, 250, 350], "pressures_Pa": {"precursor": 10, "inhibitor": 100, "co-reactant": 100}}, "surfaces": {"Ru(0001)": {"is": "bare Ru(0001)", "work_function_eV": {"r²SCAN+rVV10": 5.15}}, "SiOCH": {"is": "methylated amorphous SiO₂ (a model of SiOCH), with 2.8 Si–CH₃ and 1.4 OH per nm²", "note": "This is one patch of 1.5 nm² of one glass, whose sites differ from each other and from other patches'. It has strained small rings, and hollows about 5 Å deep. Its methyls are all on top, where a real low-k film also has them inside, and often pores.", "slab's_band_edges_from_the_vacuum_eV": {"r²SCAN+rVV10": {"highest_filled": -7.73, "lowest_empty": -1.43}, "HSE06-D3(BJ)": {"highest_filled": -8.57, "lowest_empty": -1.24}}}}, "precursor_on_the_clean_surfaces": {"Ru(0001)": {"cell": "1.01 nm², 64 atoms before the gas, 3×3 k-points and 510 eV", "whole_molecule": {"held_by": "4 bonds between its C and the face's Ru", "shortest_distances_Å": {"its C to the face's Ru": 2.24}, "its_most_stretched_bond": "C–C, by 4%", "bader_charge_of_the_bound_molecule_e": -0.08, "binding_energy_eV": {"r²SCAN+rVV10": -1.92, "rev-vdW-DF2": -1.66, "optB88-vdW": -1.56, "spread": "0.36 eV (19%)"}, "vibrations": "calculated", "desorption": {"log10_prefactor_per_second_at_250_C": 16.9, "log10_rate_constant_per_second": {"r²SCAN+rVV10": [-5.5, -1.2, 1.7], "rev-vdW-DF2": [-2.4, 1.3, 3.8], "optB88-vdW": [-1.2, 2.3, 4.6], "spread": [4.3, 3.5, 2.9]}}}, "fastest_reaction_by_r²SCAN+rVV10_at_250_C": {"equation": "CoCp₂ → C₁₀H₉Co* + H*, by C–H scission", "sort": "scission of one of its C–H bonds", "lengths_at_its_top_Å": {"C–H, parting": 1.45}, "bader_charge_of_the_gas's_atoms_at_its_end_e": -0.34, "barrier_eV": {"r²SCAN+rVV10": 0.31, "rev-vdW-DF2": 0.22, "optB88-vdW": 0.27, "spread": "0.09 eV (29%)"}, "top_eV": {"r²SCAN+rVV10": -1.61, "rev-vdW-DF2": -1.44, "optB88-vdW": -1.29, "spread": "0.32 eV (20%)"}, "reaction_energy_eV": {"r²SCAN+rVV10": -2.55, "rev-vdW-DF2": -2.33, "optB88-vdW": -2.18, "spread": "0.37 eV (15%)"}, "vibrations": "calculated", "log10_prefactor_per_second_at_250_C": 12.2}, "log10_rate_of_the_fastest_reaction_per_site_per_second": {"r²SCAN+rVV10": [4.3, 4.2, 4.2], "rev-vdW-DF2": [4.3, 4.2, 4.2], "optB88-vdW": [4.3, 4.2, 4.2], "spread": [0.0, 0.0, 0.0]}, "other_reactions": [{"equation": "CoCp₂ → Co(C₅H₅)* + C₅H₅*", "doubts": ["Some of these results are doubtful; see the notes after them."], "r²SCAN+rVV10": {"reaction_energy_eV": -4.29}, "notes_on_the_results": {"doubts": ["Its saddle is DFT's version of a proposed path's top, and wasn't joined to the reactants and the product, so a higher one may lie on the way.", "On its path the molecule comes near its periodic image, so the values include that contact."]}}]}, "SiOCH": {"cell": "1.45 nm², 109 atoms before the gas, 1×1 k-points and 540 eV", "whole_molecule": {"held_by": "no bond or hydrogen bond, going by distances", "shortest_distances_Å": {"its Co to the face's H": 2.72}, "bader_charge_of_the_bound_molecule_e": 0.03, "binding_energy_eV": {"r²SCAN+rVV10": -0.69, "rev-vdW-DF2": -0.6, "optB88-vdW": -0.83, "HSE06-D3(BJ)": -0.74, "spread": "0.23 eV (33%)"}, "vibrations": "calculated", "desorption": {"log10_prefactor_per_second_at_250_C": 17.1, "log10_rate_constant_per_second": {"r²SCAN+rVV10": [10.3, 11.6, 12.5], "rev-vdW-DF2": [11.4, 12.5, "at once"], "optB88-vdW": [8.7, 10.3, 11.4], "HSE06-D3(BJ)": [9.7, 11.2, 12.1], "spread": [2.7, 2.2, null]}}}, "fastest_reaction_by_r²SCAN+rVV10_at_250_C": {"equation": "O–H* + CoCp₂ → O–Co(C₅H₅)* + CpH", "doubts": ["Some of these results are doubtful; see the notes after them."], "sort": "exchange of its C₅H₅ with the face's O–H", "lengths_at_its_top_Å": {"O–H, parting": 0.97, "H–C, forming": 1.96, "Co–O, forming": 2.51}, "barrier_eV": {"r²SCAN+rVV10": 1.2, "rev-vdW-DF2": 1.19, "optB88-vdW": 1.12, "HSE06-D3(BJ)": 1.1, "spread": "0.10 eV (8%)"}, "top_eV": {"r²SCAN+rVV10": 0.5, "rev-vdW-DF2": 0.58, "optB88-vdW": 0.29, "HSE06-D3(BJ)": 0.36, "spread": "0.29 eV (58%)"}, "reaction_energy_with_the_by_product_in_the_gas_eV": {"r²SCAN+rVV10": 0.81, "rev-vdW-DF2": 1.31, "optB88-vdW": 1.03, "HSE06-D3(BJ)": 0.22, "spread": "1.09 eV (135%)"}, "the_same_with_the_product_settled_to_a_lower_form_which_the_rates_do_not_use_eV": {"r²SCAN+rVV10": 0.68, "rev-vdW-DF2": 1.2, "optB88-vdW": 0.87, "HSE06-D3(BJ)": 0.08, "spread": "1.12 eV (165%)"}, "desorption_barrier_of_the_by_product_eV": {"r²SCAN+rVV10": 1.24, "rev-vdW-DF2": 1.6, "optB88-vdW": 1.68, "HSE06-D3(BJ)": 0.57, "spread": "1.11 eV (90%)"}, "vibrations": "calculated", "log10_prefactor_per_second_at_250_C": 13.0, "notes_on_the_results": {"doubts": ["The total spin changes on its way, and that crossing wasn't calculated."]}}, "log10_rate_of_the_fastest_reaction_per_site_per_second": {"r²SCAN+rVV10": [-6.7, -5.5, -4.6], "rev-vdW-DF2": [-11.0, -8.1, -6.1], "optB88-vdW": [-7.6, -5.4, -3.9], "HSE06-D3(BJ)": [-5.0, -4.1, -3.4], "spread": [6.0, 4.0, 2.7]}}}, "inhibitor_on_the_clean_surfaces": {"Ru(0001)": {"cell": "1.01 nm², 64 atoms before the gas, 3×3 k-points and 540 eV", "whole_molecule": {"held_by": "4 bonds between its C and the face's Ru, 2 bonds between its O and the face's Ru and 1 bond between its H and the face's Ru", "shortest_distances_Å": {"its C to the face's Ru": 2.18, "its O to the face's Ru": 2.11, "its H to the face's Ru": 1.83}, "its_most_stretched_bond": "C–H, by 9%", "bader_charge_of_the_bound_molecule_e": -0.6, "binding_energy_eV": {"r²SCAN+rVV10": -2.17, "rev-vdW-DF2": -1.67, "optB88-vdW": -1.52, "spread": "0.65 eV (30%)"}, "vibrations": "calculated", "desorption": {"log10_prefactor_per_second_at_250_C": 20.0, "log10_rate_constant_per_second": {"r²SCAN+rVV10": [-6.1, -1.1, 2.3], "rev-vdW-DF2": [-0.2, 3.7, 6.3], "optB88-vdW": [1.5, 5.1, 7.5], "spread": [7.6, 6.2, 5.2]}}}, "fastest_reaction_by_r²SCAN+rVV10_at_250_C": {"equation": "Hacac → C₅H₇O₂* + H*, by C–H scission", "doubts": ["Some of these results are doubtful; see the notes after them."], "sort": "scission of one of its C–H bonds", "lengths_at_its_top_Å": {"C–H, parting": 1.39}, "bader_charge_of_the_gas's_atoms_at_its_end_e": -1.01, "barrier_eV": {"r²SCAN+rVV10": 0.03, "rev-vdW-DF2": 0.03, "optB88-vdW": 0.06, "spread": "0.03 eV"}, "reaction_energy_eV": {"r²SCAN+rVV10": -3.0, "rev-vdW-DF2": -2.44, "optB88-vdW": -2.28, "spread": "0.72 eV (24%)"}, "vibrations": "calculated", "notes_on_the_results": {"doubts": ["Its reaction energy is that of a lower form of the product, to which no way was calculated."]}}, "log10_rate_of_the_fastest_reaction_per_site_per_second": {"r²SCAN+rVV10": [5.4, 5.4, 5.3], "rev-vdW-DF2": [5.4, 5.4, 5.3], "optB88-vdW": [5.4, 5.4, 5.3], "spread": [0.0, 0.0, 0.0]}, "other_reactions": [{"equation": "Hacac → acac* + H*, by O–H scission", "doubts": ["Some of these results are doubtful; see the notes after them."], "r²SCAN+rVV10": {"reaction_energy_eV": -2.68}, "notes_on_the_results": {"doubts": ["Its reaction energy is that of a lower form of the product, to which no way was calculated."]}}]}, "SiOCH": {"cell": "1.45 nm², 109 atoms before the gas, 1×1 k-points and 540 eV", "whole_molecule": {"held_by": "1 hydrogen bond between its O and the face's H", "shortest_distances_Å": {"its O to the face's H": 1.67}, "bader_charge_of_the_bound_molecule_e": 0.04, "binding_energy_eV": {"r²SCAN+rVV10": -0.84, "rev-vdW-DF2": -0.79, "optB88-vdW": -1.01, "HSE06-D3(BJ)": -0.89, "ωB97M-V": -0.87, "spread": "0.22 eV (26%)"}, "vibrations": "calculated", "desorption": {"log10_prefactor_per_second_at_250_C": 17.5, "log10_rate_constant_per_second": {"r²SCAN+rVV10": [8.8, 10.5, 11.6], "rev-vdW-DF2": [9.4, 11.0, 12.0], "optB88-vdW": [6.8, 8.9, 10.3], "HSE06-D3(BJ)": [8.2, 10.0, 11.2], "ωB97M-V": [8.5, 10.2, 11.4], "spread": [2.6, 2.1, 1.7]}}}, "fastest_reaction_by_r²SCAN+rVV10_at_250_C": {"equation": "OH* + Hacac → acac* + H₂O", "doubts": ["Its top is the highest structure on the lowest way through all that DFT's search calculated, and may be no true saddle.", "Some of these results are doubtful; see the notes after them."], "sort": "condensation of its O–H with the face's O–H group", "lengths_at_its_top_Å": {"O–H, parting": 2.33, "Si–O, parting": 2.37, "H–O, forming": 0.98, "Si–O, forming": 1.65}, "barrier_eV": {"r²SCAN+rVV10": 1.14, "rev-vdW-DF2": 1.24, "optB88-vdW": 1.19, "HSE06-D3(BJ)": 1.22, "ωB97M-V": 1.07, "spread": "0.17 eV (15%)"}, "reaction_energy_with_the_by_product_in_the_gas_eV": {"r²SCAN+rVV10": 0.31, "rev-vdW-DF2": 0.36, "optB88-vdW": 0.1, "HSE06-D3(BJ)": 0.22, "ωB97M-V": 0.09, "spread": "0.27 eV (87%)"}, "the_same_with_the_product_settled_to_a_lower_form_which_the_rates_do_not_use_eV": {"r²SCAN+rVV10": 0.0, "rev-vdW-DF2": 0.05, "optB88-vdW": -0.13, "HSE06-D3(BJ)": -0.03, "ωB97M-V": -0.12, "spread": "0.18 eV"}, "desorption_barrier_of_the_by_product_eV": {"r²SCAN+rVV10": 0.28, "rev-vdW-DF2": 0.21, "optB88-vdW": 0.26, "HSE06-D3(BJ)": 0.23, "ωB97M-V": 0.26, "spread": "0.07 eV (25%)"}, "vibrations": "calculated", "log10_prefactor_per_second_at_250_C": 11.7, "notes_on_the_results": {"doubts": ["An approximate top stands in for its transition state, so its rate is rough."]}}, "log10_rate_of_the_fastest_reaction_per_site_per_second": {"r²SCAN+rVV10": [-5.6, -4.7, -4.0], "rev-vdW-DF2": [-7.5, -6.2, -5.3], "optB88-vdW": [-4.3, -3.6, -3.1], "HSE06-D3(BJ)": [-6.1, -5.0, -4.3], "ωB97M-V": [-4.4, -3.7, -3.2], "spread": [3.2, 2.6, 2.2]}, "other_reactions": [{"equation": "Hacac → acac* + H*, by O–H scission, opening one of the face's Si–O bonds", "r²SCAN+rVV10": {"reaction_energy_eV": -1.02}, "notes_on_the_results": {"doubts": ["A path with a saddle 0.10 eV lower was passed over, for its poorer product or its other stages."]}}]}}, "inhibitor_layers": {"Ru(0001)": {"form": "a layer of C₅H₇O₂ from Hacac, held by C–Ru and O–Ru bonds (Hacac → C₅H₇O₂* + ½ H₂)", "molecules_in_the_cell": 4, "molecules_per_nm2": 2.5, "height_Å": 4.5, "bonds_to_the_face": {"C–Ru": {"for_each_molecule": 3.0, "mean_Å": 2.25}, "O–Ru": {"for_each_molecule": 1.8, "mean_Å": 2.17}}, "share_of_the_face_hidden_from_above": 0.89, "widest_opening_from_above_Å": 1.5, "widest_opening_with_one_missing_Å": 3.9, "energy_of_adding_the_first_eV": {"r²SCAN+rVV10": -2.35, "rev-vdW-DF2": -1.91, "optB88-vdW": -1.8, "spread": "0.55 eV (23%)"}}, "SiOCH": {"form": "a layer of C₅H₇O₂ from Hacac, held by O–Si bonds, in place of some of the face's OH (Hacac + OH* → C₅H₇O₂* + H₂O)", "doubts": ["Some of these results are doubtful; see the notes after them."], "molecules_in_the_cell": 1, "molecules_per_nm2": 0.7, "height_Å": 2.1, "bonds_to_the_face": {"O–Si": {"for_each_molecule": 2.0, "mean_Å": 1.8}}, "share_of_the_face_hidden_from_above": 0.25, "widest_opening_from_above_Å": 8.6, "face's_protons_left_in_the_cell": {"O–H": 1}, "energy_of_adding_the_first_eV": {"r²SCAN+rVV10": 0.0, "rev-vdW-DF2": 0.04, "optB88-vdW": -0.14, "HSE06-D3(BJ)": -0.03, "ωB97M-V": -0.12, "spread": "0.18 eV"}, "notes_on_the_results": {"doubts": ["By r²SCAN+rVV10 this form wouldn't be taken up in 100 s at 100 Pa and then stay for a second, between 100 and 300 °C, so the layer may not form.", "The layer that we call full hides 25% of the face, not counting the face's own groups, and has an opening 8.6 Å wide. Molecules in another form might fill that."]}}}, "precursor_on_a_full_layer": {"Ru(0001)": {"cell": "1.57 nm², with 156 atoms in the slab and its layer, 2×2 k-points and a cutoff of 540 eV", "not_searched": ["The products of scission of its Co–C₅H₅ bond didn't keep their bonds as DFT relaxed them."], "whole_molecule": {"held_by": "no bond or hydrogen bond, going by distances", "shortest_distances_Å": {"its H to an inhibitor's O": 2.3}, "height_of_its_Co_above_the_undisturbed_layer's_highest_heavy_atom_Å": -0.1, "bader_charge_of_the_bound_molecule_e": 0.29, "binding_energy_eV": {"r²SCAN+rVV10": -0.89, "rev-vdW-DF2": -0.9, "optB88-vdW": -1.11, "spread": "0.22 eV (25%)"}, "vibrations": "estimated", "desorption": {"log10_prefactor_per_second_at_250_C": 16.5, "log10_rate_constant_per_second": {"r²SCAN+rVV10": [7.2, 9.0, 10.2], "rev-vdW-DF2": [7.1, 8.9, 10.1], "optB88-vdW": [4.6, 6.9, 8.4], "spread": [2.6, 2.1, 1.8]}}}, "fastest_reaction_by_r²SCAN+rVV10_at_250_C": {"equation": "CoCp₂ → C₁₀H₉Co* + H*, by C–H scission", "doubts": ["Some of these results are doubtful; see the notes after them."], "sort": "scission of one of its C–H bonds", "lengths_at_its_top_Å": {"C–H, parting": 1.48}, "barrier_eV": {"r²SCAN+rVV10": 0.86, "rev-vdW-DF2": 0.91, "optB88-vdW": 1.06, "spread": "0.20 eV (23%)"}, "top_eV": {"r²SCAN+rVV10": -0.03, "rev-vdW-DF2": 0.01, "optB88-vdW": -0.05, "spread": "0.06 eV"}, "reaction_energy_eV": {"r²SCAN+rVV10": -0.51, "rev-vdW-DF2": -0.5, "optB88-vdW": -0.56, "spread": "0.06 eV (12%)"}, "vibrations": "estimated", "log10_prefactor_per_second_at_250_C": 10.7, "notes_on_the_results": {"doubts": ["By r²SCAN+rVV10 at 250 °C its H could return within a second, so its rate holds only if that H is carried off.", "Its saddle wasn't followed down to the reactants and the products.", "The search moved inhibitors by up to 4.4 Å across the face, and the energies include that. No barrier to those moves was calculated, so the layer may block more than this shows."]}}, "log10_rate_of_the_fastest_reaction_per_site_per_second": {"r²SCAN+rVV10": [-0.5, -0.8, -0.9], "rev-vdW-DF2": [-1.0, -1.2, -1.2], "optB88-vdW": [-0.4, -0.5, -0.7], "spread": [0.6, 0.7, 0.5]}, "other_reactions": [{"equation": "[C₅H₆O₂]H* + CoCp₂ → [C₅H₆O₂]Co(C₅H₅)* + CpH, where the inhibitor's group is in square brackets", "r²SCAN+rVV10": {"reaction_energy_with_the_by_product_in_the_gas_eV": 0.64}}]}, "SiOCH": "It wasn't calculated, since this layer isn't shown to stay at any of these temperatures, by any of the methods."}, "precursor_on_a_layer_with_one_molecule_missing": {"Ru(0001)": {"cell": "1.57 nm², with 142 atoms in the slab and its layer, 2×2 k-points and a cutoff of 540 eV", "not_searched": ["The products of scission of its Co–C₅H₅ bond didn't keep their bonds as DFT relaxed them."], "whole_molecule": {"held_by": "no bond or hydrogen bond, going by distances", "shortest_distances_Å": {"its C to the face's Ru": 2.91}, "height_of_its_Co_above_the_undisturbed_layer's_highest_heavy_atom_Å": 2.1, "bader_charge_of_the_bound_molecule_e": 0.3, "binding_energy_eV": {"r²SCAN+rVV10": -1.11, "rev-vdW-DF2": -1.1, "optB88-vdW": -1.26, "spread": "0.16 eV (14%)"}, "vibrations": "estimated", "desorption": {"log10_prefactor_per_second_at_250_C": 16.5, "log10_rate_constant_per_second": {"r²SCAN+rVV10": [4.5, 6.8, 8.4], "rev-vdW-DF2": [4.7, 7.0, 8.5], "optB88-vdW": [2.8, 5.4, 7.2], "spread": [1.9, 1.6, 1.3]}}}, "fastest_reaction_by_r²SCAN+rVV10_at_250_C": {"equation": "CoCp₂ → C₁₀H₉Co* + H*, by C–H scission", "doubts": ["Some of these results are doubtful; see the notes after them."], "sort": "scission of one of its C–H bonds", "lengths_at_its_top_Å": {"C–H, parting": 1.5}, "barrier_eV": {"r²SCAN+rVV10": 0.16, "rev-vdW-DF2": 0.21, "optB88-vdW": 0.31, "spread": "0.15 eV (94%)"}, "reaction_energy_eV": {"r²SCAN+rVV10": -1.39, "rev-vdW-DF2": -1.27, "optB88-vdW": -1.33, "spread": "0.12 eV (9%)"}, "vibrations": "estimated", "log10_prefactor_per_second_at_250_C": 10.6, "notes_on_the_results": {"doubts": ["By r²SCAN+rVV10 at 250 °C its H could return within a second, so its rate holds only if that H is carried off."]}}, "log10_rate_of_the_fastest_reaction_per_site_per_second": {"r²SCAN+rVV10": [4.3, 4.2, 4.2], "rev-vdW-DF2": [4.3, 4.2, 4.2], "optB88-vdW": [4.3, 4.2, 4.2], "spread": [0.0, 0.0, 0.0]}}, "SiOCH": "It wasn't calculated, since this layer isn't shown to stay at any of these temperatures, by any of the methods."}, "comparison": {"about": "These are calculated steps on ideal slabs, and no forecast of whether or where a film grows, even where the methods agree. A rule that we built on such steps called 22 of 50 published cases of selective deposition rightly (44%), where always saying “no selectivity” gets 25. What follows comes from the same states as the rates above. The precursor's uptake is how often an empty site gains it for at least a second. Where the bound molecule stays that long, every collision is assumed to count, less any that a calculated saddle before that state turns back. Otherwise it's the collisions times the chance of its likeliest reaction that leaves its central atom there. It has a range where a product can fall back or carry that atom off, or where the whole molecule, if it ignored its neighbours, would fill most sites but leaves within a second, as the further step that uses that state up takes a second or no time. Where r²SCAN+rVV10 has a by-product leave within that second, its calculated exit is the further step, and gives no range. By our own criterion the inhibitor stays where a lone molecule takes the layer's form within 100 s at 100 Pa, and then can't return to the gas within a second. A form that loses an H to a metal, or an acidic one to a bare metallic nitride's N or a metal's adsorbed O (whose hop to the metal is assumed), stays instead unless it's over 0.2 eV uphill in free energy, with that H adsorbed or gone as H₂ at 0.1 Pa, and always where we lack the H's energy. The layer is then taken to be complete, unless heat removes one of its molecules, or takes one over the top of a scission on a metal (other than a β hydrogen's), within a second, which may only thin it, and the precursor then has no rate. Nor has it where a form that wouldn't last crosses such a top, or loses one of two fragments other than H, sooner than it returns to the gas. Otherwise, where no form stays the surface is taken to be clean, though a few molecules may still break there, and where only another form does, whose layer wasn't calculated, the precursor has no rate. A layer is full by our own cut-off on what a further molecule gains, and a missing molecule's site is as it was before the inhibitor came. Further bonds, cross-links and reactions of a molecule's leftover ligands are left out, and only a few sorts of loss were searched. A form that has given off a by-product is assumed not to return, though on a hydroxylated oxide it might, by taking a neighbouring OH's proton.", "the_inhibitor's_fate": {"Ru(0001)": {"note": "These leave out its decomposition, which has no calculated rate.", "r²SCAN+rVV10": ["stays unless it decomposes", "stays unless it decomposes", "stays unless it decomposes"], "rev-vdW-DF2": ["stays unless it decomposes", "stays unless it decomposes", "stays but may not fill its layer"], "optB88-vdW": ["stays unless it decomposes", "stays unless it decomposes", "stays but may not fill its layer"]}, "SiOCH": {"r²SCAN+rVV10": ["reacts too slowly to stay", "reacts too slowly to stay", "reacts too slowly to stay"], "rev-vdW-DF2": ["reacts too slowly to stay", "reacts too slowly to stay", "reacts too slowly to stay"], "optB88-vdW": ["reacts too slowly to stay", "reacts too slowly to stay", "reacts too slowly to stay"], "HSE06-D3(BJ)": ["reacts too slowly to stay", "reacts too slowly to stay", "reacts too slowly to stay"], "ωB97M-V": ["reacts too slowly to stay", "reacts too slowly to stay", "reacts too slowly to stay"]}}, "log10_of_the_precursor's_uptake_on_Ru(0001)_over_that_on_SiOCH": {"without the inhibitor": {"r²SCAN+rVV10": [11.0, 9.7, 8.8], "rev-vdW-DF2": [15.3, 12.3, 10.3], "optB88-vdW": [11.9, 9.6, 8.0], "spread": [4.3, 2.7, 2.3]}}, "at_250_C": {"the inhibitor": "By r²SCAN+rVV10, on Ru(0001) the inhibitor stays unless it decomposes, and on SiOCH it reacts too slowly to stay. On Ru(0001) no rate is given for the layer's loss by heat or H₂. On SiOCH the inhibitor would react in about 10^4.7 s, so a longer dose or a slightly lower barrier would leave some of it. On SiOCH the inhibitor's own barrier is rough, as its top is no saddle.", "without the inhibitor": "By r²SCAN+rVV10, on Ru(0001) the precursor binds by 1.9 eV and stays, and is assumed to be taken up at every collision, which is an upper limit, as any barrier on its way in is left out. On SiOCH the precursor is taken up by reacting (O–H* + CoCp₂ → O–Co(C₅H₅)* + CpH), at about 10^-5 s⁻¹. Its calculated uptake is at least tenfold faster on Ru(0001) by all 3 methods."}}, "run_times": {"about": "Measured hours of all the calculations that this pair draws on, most of which other records share. A card is a GPU.", "programs": ["dft", "dft", "PET-MAD-S 1.6.0", "dft-python", "simple-dftd3 1.7"], "r²SCAN+rVV10": {"core_hours": 3102.17}, "rev-vdW-DF2": {"core_hours": 205.5}, "optB88-vdW": {"core_hours": 199.11}, "HSE06-D3(BJ)": {"core_hours": 29.23, "card_hours": 0.05}, "ωB97M-V": {"core_hours": 44.57, "card_hours": 0.12}, "searches, and other runs": {"core_hours": 586.49, "card_hours": 0.23}}}